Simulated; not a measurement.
{"fragment": "SiN(CH3)2", "formula": "SiC2H6N", "face": "tetragonal WSi₂(112)", "about": "Part of a network of reactions for the thermal atomic layer deposition of WSi2 on itself. The slab was cut from the crystal at rev-vdW-DF2's lattice (a = 3.226, c = 7.858 Å), and is 8.4 Å thick, with its lowest 57% of atoms held and Si outermost. In rev-vdW-DF2 it had the lowest surface energy of 19 endings of 9 low-index faces that aren't polar, each in its smallest cell, at chemical potentials midway between those of the film's equilibria with its two neighbouring solids. In rev-vdW-DF2's tests of this slab with Cl, CO and an adatom, a finer k-mesh than the energies' moved an energy of adsorption by up to 0.005 eV (0.3%), a wider cell (where the site was the same) by 0.04 eV (2.4%), and more held layers by 0.09 eV (5.5%), where the percentages are of those energies' mean size. Its outer atoms shift off their symmetric places, in patterns that lie within 0.02 eV a cell of one another. The film is taken to be this form of the crystal, though it may grow in another, or be amorphous.", "method": "Plane-wave PAW DFT. rev-vdW-DF2 made the structures and vibrations, from starts that learned potentials proposed, and r²SCAN+rVV10, optB88-vdW and RPBE are single points on those structures. optB88-vdW is close kin to rev-vdW-DF2, so their agreement shows little, and RPBE has no dispersion, so it binds large fragments too weakly. A star marks what is adsorbed. Each fragment is alone in its cell on a clean face, where a film that grows is crowded and rough. Energies are electronic, with no zero-point energy unless they say so. The slab is W24Si60, with its lowest 48 atoms held, in a cell of 1.24 nm² by 25 Å, with a dipole correction. Its k-mesh is 2×2 shifted for structures and 3×3 for energies, which are extrapolated from a Gaussian smearing of 0.2 eV. Each energy had a search for lower electronic states. rev-vdW-DF2's also tested for a magnet, and the other methods have spin only where it found one. Free molecules and solids were relaxed in rev-vdW-DF2 too, in cells and meshes of their own, and each method has one cutoff for them and the slab. Atoms count as bonded within 1.22 times the sum of their covalent radii plus 0.1 Å, and hollows of different stacking aren't told apart. Wavenumbers are with the slab held still, so by the reduced mass the stretch of a bond to one of its atoms is too low, by up to about half where that atom is much the lighter.", "search": "The learned potential PET-MAD relaxed 112 starts, which were made by docking it at random sites. It then tried 64 changes to the lowest. Another learned potential relaxed 144 more starts. DFT relaxed 5 of the proposed structures.", "known_errors": ["Against 9 binding energies of H, O and small molecules on Ru, Rh and Ir, derived from measurements, the mean absolute error was 0.33 eV (29% of the mean size) in rev-vdW-DF2, 0.49 (43%) in r²SCAN+rVV10, 0.33 (29%) in optB88-vdW and 0.29 (25%) in RPBE. In rev-vdW-DF2, all of them were too strong. RPBE's error is mostly that of NH₃ and two alkanes, which it binds too weakly or not at all. In rev-vdW-DF2, 7 differences between them of over 0.2 eV (0.61 on average) were 25% off, and 100% had the right sign. So rev-vdW-DF2 missed our pass mark (0.2 eV and 25%, with differences under 50% off and 85% right in sign). Trends between faces are barely tested. No measured case had a halogen, a precursor or a large ligand, or was on Mo or a compound.", "A random 75 early fragments were searched again, about three times as hard and from another seed. In rev-vdW-DF2 that found a state over 0.1 eV lower (3% of a mean formation energy) in 6 of them, by at most 0.8 eV. The larger ones among them had had about 50 to 65 starts on PET-MAD, where later ones have 112."], "first_starts_that_became_something_else_on_PET-MAD": {"N(CH3)2* + Si*": 13}, "formation_energy_eV": {"reaction": "2 CH4(g) + NH3(g) + SiH4(g) → SiN(CH3)2* + 4.5 H2(g)", "rev-vdW-DF2": 0.82, "r²SCAN+rVV10": 1.11, "optB88-vdW": 0.89, "RPBE": 2.16, "range": "1.34 eV, 108% of their mean size (0.29 eV without RPBE)", "signs": "agree"}, "in_rev-vdW-DF2": {"bonded": "N to 1 Si; Si to 3 Si and 1 W", "bonds_to_the_slab_Å": {"N5–Si(s)": [1.9], "Si10–Si(s)": [2.38, 2.59, 2.9], "Si10–W(s)": [2.68]}, "own_bonds_Å": {"C1–N5": 1.48, "N5–C6": 1.48, "N5–Si10": 2.04}, "bader_charge_e": -0.33, "bader_charges_e": {"C1": 0.29, "N5": -1.47, "C6": 0.28, "Si10": 0.42}, "work_function_eV": {"clean": 4.63, "with_it": 4.0}, "d_band_centre_of_the_bonded_atoms_when_clean_eV": -0.31, "largest_move_of_a_slab_atom_Å": 0.44, "poses_and_their_eV_above_it_on_the_structures_mesh": [["N to 1 Si; Si to 3 Si and 1 W", 0.0], ["Si to 2 Si and 1 W", 0.21], ["Si to 4 Si and 1 W", 0.23]], "structure_Å": "C1 0.00 0.00 2.63; H2 1.06 0.20 2.85; H3 -0.08 -0.96 2.10; H4 -0.56 -0.07 3.57; N5 -0.57 1.09 1.80; C6 -0.56 2.36 2.56; H7 -1.20 2.26 3.45; H8 -0.94 3.18 1.93; H9 0.47 2.60 2.87; Si10 -2.45 0.60 1.20; Si(s) 0.12 1.25 0.04; W(s) -1.70 -0.18 -1.25; Si(s) -2.62 2.31 -0.45; Si(s) -3.42 -1.53 0.06"}, "run_times": ["a search for a fragment's poses with the learned potential PET-MAD (94 atoms): 419 s on 16 vCPUs (AMD EPYC).", "relaxations with a learned potential, and not DFT (94 atoms): 22 s on one shared H100.", "rev-vdW-DF2 relaxation of a slab, 6 runs (84 to 94 atoms): 26 to 752 s each on 16 vCPUs (AMD EPYC, Intel Xeon).", "rev-vdW-DF2 single point on a slab, with a search for lower electronic states, 3 runs (84 to 94 atoms): 16 to 257 s each on 16 vCPUs (AMD EPYC).", "r²SCAN+rVV10 single point on a slab, with a search for lower electronic states, 2 runs (84 to 94 atoms): 82 to 175 s each on 16 vCPUs (AMD EPYC, Intel Xeon).", "optB88-vdW single point on a slab, with a search for lower electronic states, 2 runs (84 to 94 atoms): 29 to 164 s each on 16 vCPUs (AMD EPYC, Intel Xeon).", "RPBE single point on a slab, with a search for lower electronic states, 2 runs (84 to 94 atoms): 19 to 31 s each on 16 vCPUs (AMD EPYC).", "rev-vdW-DF2 force constants of an adsorbate by finite differences in the DFT code, 2 runs (94 atoms): 467 to 1,007 s each on 16 vCPUs (AMD EPYC, Intel Xeon)."]}